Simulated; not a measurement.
{"formula": "Sc3Pd4In", "space_group": "R-3m", "property": "optical response and colour of a metal", "method": {"name": "r²SCAN", "program": "dft", "known_error": "In our tests on 21 metals, its reflectance near 633 nm missed the measured one by 4 percentage points in the median, but by 19 to 28 in copper, TiN and AuAl₂, and in an earlier test by 38 in VN."}, "notes": ["The spectrum is that of independent particles, without local fields or spin–orbit coupling. The free electrons' damping isn't calculated, but taken as 0.1 eV. The transitions between bands are smeared by 0.1 eV, and their lifetimes, which would smooth peaks and dips, are left out.", "A reflectance is a flat surface's at normal incidence, and the colour is that of its mirror reflection in daylight. They and ε are means over polarisations. The film is free-standing and has that mean ε, and the sunlight is AM1.5G. The sphere is far smaller than the wavelength, and a value for a range is a mean over photon energy. The dip is the lowest clear local minimum from 390 to 750 nm, and its place is only rough.", "The lowest plasmon is taken as the first energy at which ε₁ rises through zero with an ε₂ under 2, or under 5 if that zero is sharp. The strongest peak of energy loss can lie far higher. Over 8 eV ε₁ often grazes zero, so the plasmon can be many eV wide, and another zero could have counted. Its energy hasn't been tested against measurement."], "caution": "The crystal's structure or ground state is in some doubt; see the notes after the results.", "structure": {"cell": {"a": 4.637, "c": 22.761}, "sites": [["Sc", "3a", 0, 0, 0], ["Sc", "6c", 0, 0, 0.2465], ["Pd", "6c", 0, 0, 0.1201], ["Pd", "6c", 0, 0, 0.3716], ["In", "3b", 0, 0, 0.5]], "relaxed_in": "r²SCAN", "starting_structure": "a guess, made by putting other elements into another crystal's structure, and relaxing or resizing it with learned potentials"}, "values": {"unscreened_plasma_energy_of_free_electrons_eV": 4.35, "least_unscreened_plasma_energy_over_polarisations_eV": 4.29, "polarisation_of_plasmon_and_onset": "none, as they are those of the mean ε", "lowest_plasmon_eV": 11.36, "interband_onset_eV": null, "reflectance_percent": {"450 nm": 27, "550 nm": 35, "633 nm": 52, "650 nm": 56}, "permittivity_at_633_nm": {"ε1": -3.9, "ε2": 6.8}, "dip_in_reflectance": {"wavelength_nm": 450, "reflectance_percent": 27}, "interband_ε2": {"0.5 eV": 127, "0.75 eV": 51, "1 eV": 24, "1.25 eV": 12, "1.5 eV": 8.9, "2 eV": 6.4, "3 eV": 7.2, "5 eV": 14}, "plasmonic_quality_−ε1/ε2_at_633_nm": 0.58, "colour_CIELAB": {"L*": 68, "a*": 10, "b*": 13, "C*": 16}, "sunlight_absorbed_by_an_opaque_piece_percent": 40, "daylight_through_a_10_nm_film_percent": 53, "width_of_hyperbolic_range_eV": 0.0, "absorption_of_a_small_sphere_in_water_um2_per_um3": {"400 to 700 nm": 25, "700 to 1350 nm": 6.8}, "mean_interband_ε2_from_800_to_2500_nm": 36}, "ground_state": {"method": "r²SCAN", "program": "dft", "energy_above_hull_meV_per_atom": 2, "magnetic_order": "none"}, "notes_on_the_results": {"notes": ["The free electrons' plasma energy is 4.35 eV (4.3 across c and 4.5 along c). The mean ε₁ first rises through zero at 2.27 eV, but with an ε₂ of 6.4 that is too damped to count as a plasmon. The lowest zero that is sharp, or has little loss, is the plasmon at 11.36 eV.", "Up to 8 eV, the mean ε₂ of the transitions between bands has a local peak of 14 at 4.9 eV. It is already over 1 at 0.3 eV, the lowest energy that is looked at, so no onset is given. A clear window, in which it stays under 1 just above the plasmon, is looked for only where the plasmon lies under 5 eV.", "Between 0.5 and 5 eV, a small sphere of it in water absorbs with its most prominent peak at 2.05 eV, where its cross-section for each volume is 33 μm² per μm³ and ε is −2.3 + 5.6i for the polarisation that absorbs most. The sphere's plasmon needs ε₁ near −3.5 and a small ε₂.", "From 2.23 eV to 2.59 eV, ε₁ is negative for one polarisation and positive for another, and that is the widest of several such stretches. But to count as hyperbolic it has to be larger in size than ε₂ in both, and no such range is 0.05 eV wide. Within that stretch it comes nearest at 2.29 eV, where ε is 0.72 + 5.6i across c and −0.99 + 8.2i along c.", "The remaining notes are on the crystal's structure and ground state.", "Learned potentials relaxed some other structures of this formula and put them higher, and DFT didn't calculate them, so one may still be lower."]}, "run_times": {"this_property": ["r²SCAN single point with independent-particle optics (8 atoms, 500 k-points, 137 bands, k·p interpolation between the k-points): 93 s on 4 vCPUs (AMD EPYC)."]}}